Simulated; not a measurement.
{"formula": "YMg16Al12", "space_group": "I-43m", "property": "Bader charges", "method": {"name": "r²SCAN, with Bader's analysis of the density", "program": "our DFT code", "known_error": "In our tests on over 100 crystals, our DFT code's and VASP's mean charges of an element differed by 0.01 e in the median, and by about 0.3 e at most, in perchlorates, where our DFT code's match a calculation with all the electrons."}, "notes": ["A Bader charge is not an oxidation state: in a salt it's usually smaller, and in an alloy it also counts how the atoms share the space.", "Our own script averages the atoms' charges, and gives any maximum of the density on a bond between two like atoms of a non-metal or metalloid to those atoms.", "Electrons between the atoms, as in an electride, count as an atom's unless the density has a maximum there."], "caution": "The crystal's structure or ground state is in some doubt; see the notes after the results.", "structure": {"cell": {"a": 10.476}, "sites": [["Y", "2a", 0, 0, 0], ["Mg", "8c", 0.1792, 0.1792, 0.1792], ["Mg", "24g", 0.142, 0.142, 0.4614], ["Al", "24g", 0.0906, 0.0906, 0.7225]], "relaxed_in": "r²SCAN", "starting_structure": "a calculated one from the Materials Project"}, "values": {"mean_charges_e": {"Y": 1.37, "Mg": 1.36, "Al": -1.93}, "mean_basin_volumes_Å3": {"Y": 17.0, "Mg": 8.3, "Al": 35.4}}, "ground_state": {"method": "r²SCAN", "program": "our DFT code", "energy_above_hull_meV_per_atom": 5, "magnetic_order": "none"}, "notes_on_the_results": {"notes": ["The remaining notes are on the crystal's structure and ground state.", "Learned potentials relaxed some other structures of this formula and put them higher, and DFT didn't calculate them, so one may still be lower."]}, "run_times": {"this_property": ["Our DFT code, r²SCAN single point with Bader charges (29 atoms, 6×6×6 k-mesh): 21 s on 16 vCPUs (AMD EPYC)."]}}